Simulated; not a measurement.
{"formula": "Na2TlCl5", "space_group": "Cmcm", "property": "refractive index and optical absorption", "method": {"name": "r²SCAN+rVV10 by independent particles, moved to HSE06's gap, without excitons, local fields, phonons or spin–orbit coupling", "program": "dft", "known_error": "In our tests on 54 crystals with direct gaps over 1.2 eV, it missed the refractive index measured below the gap by 3% on average, while Abbe numbers were about a quarter too high, and absorption near the edge was often only half the measured."}, "notes": ["If p, d or f levels of Tl form a band edge, spin–orbit coupling mixes them, which can brighten a weak or forbidden transition, though not one that parity forbids, and can shrink the spread between polarisations.", "The onsets share the error of HSE06's gap. In our tests on 150 semiconductors to which it gave 1 to 4 eV, HSE06 missed the measured gap by 0.3 eV on average, and was up to about 1 eV too narrow in ionic ones.", "The remaining notes are on the crystal's structure and ground state.", "The gap of a halide in r²SCAN+rVV10 is typically 25 to 35% too narrow, by our tests."], "values": {"refractive_index_at_long_wavelengths": 1.77, "electronic_permittivity": 3.15, "refractive_index_at_589_nm": 1.86, "refractive_index_at_589_nm_by_polarisation": {"along a": 1.77, "along b": 1.84, "along c": 1.96}, "birefringence_at_long_wavelengths": 0.131, "birefringence_at_589_nm": 0.193, "abbe_number": null, "onset_of_direct_absorption_at_1_per_μm_eV": 2.73, "onset_above_band_gap_eV": 0.09, "onset_of_direct_absorption_at_10_per_μm_eV": 3.54, "direct_absorption_at_589_nm_per_μm": 0, "efficiency_of_an_ideal_solar_cell_0.5_μm_thick_by_direct_absorption_percent": 7.8}, "structure": {"cell": {"a": 5.442, "b": 13.176, "c": 12.792}, "sites": [["Na", "8f", 0, 0.1566, 0.0707], ["Tl", "4c", 0, 0.8127, 0.25], ["Cl", "4c", 0, 0.2798, 0.25], ["Cl", "8f", 0, 0.0516, 0.6125], ["Cl", "8f", 0, 0.3173, 0.5976]], "relaxed_in": "r²SCAN+rVV10", "starting_structure": "a calculated one from the Alexandria database"}, "ground_state": {"method": "r²SCAN+rVV10", "program": "dft", "energy_above_hull_meV_per_atom": 42, "magnetic_order": "none"}, "notes_on_the_results": {"notes": ["Every transition is moved up by 0.66 eV, which makes the least direct gap 2.71 eV, as in HSE06. The band gap in HSE06 is 2.64 eV, and without phonons nothing is absorbed between the two.", "The transition across r²SCAN+rVV10's least direct gap, at Γ, is weak: its Kane energy 2|p|²/m is 0.75 eV, as a mean over polarisations (0.00 along a, 0.00 along b and 2.2 along c). The first transition at that point whose mean Kane energy is 1 eV or more lies 0.66 eV higher.", "Some polarisation reaches 1 per μm at 2.71 eV, and at 3.36 eV all of them do, a spread of 0.66 eV. By axis, it is first reached at 3.36 eV along a, 3.31 eV along b and 2.71 eV along c.", "Up to 10 eV, the mean ε₂, smoothed by 0.1 eV, has peaks of 2.0 at 4.1 eV, 2.3 at 5.7 eV and 3.0 at 9.5 eV.", "The mean index rises by 0.0968 from 656 to 486 nm, for an Abbe number of 8.9, which doesn't count, since the crystal absorbs at or near those wavelengths.", "Sunlight (AM1.5G) offers 4.6 mA/cm² above the band gap of 2.64 eV, of which a film 500 nm thick on a mirror, with no reflection at its front, absorbs 3.6 by direct transitions. With only the radiative loss of a perfect absorber with that gap, a film's efficiency would be 7.8%."]}, "run_times": {"this_property": ["HSE06 single point with band energies (16 atoms, 24 k-points, bands at 3 k-points): 14 s on 16 vCPUs (AMD EPYC).", "r²SCAN+rVV10 single point with independent-particle optics (16 atoms, 48 k-points, 24-point k-mesh for the optics, 148 bands, k·p interpolation between the k-points): 2.0 min on 4 vCPUs (Intel Xeon).", "r²SCAN+rVV10 single point with independent-particle optics (16 atoms, 48 k-points, 1 k-point for the optics, 30 empty bands): 30 s on 4 vCPUs (Intel Xeon).", "Together these used 14 vCPU-minutes."]}}